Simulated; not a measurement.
{"formula": "CaPdGa2Al", "space_group": "Imm2", "property": "orbital make-up of the electronic states", "method": {"name": "r²SCAN, with Löwdin's projections of the states", "program": "our DFT code", "known_error": "In our tests on 61 crystals, our DFT code and VASP agreed within 0.05 eV on a centre and 1 point on a share nine times in ten, but another choice of orbitals often changes a share by 10 to 60% of itself, and typically moves a centre by 0.1 eV, or by 0.3 for an early metal's d and 0.7 for a metal's p."}, "notes": ["Our DFT code projects the states on free atoms' orbitals, made orthogonal by Löwdin's method, and our own script averages over energy, so counts and shares are approximate.", "A shell's centre is the mean energy of the middle 80% of its filled states, over all its element's atoms, and its marks are the means around their 10% and 90% points. Its count includes its share of the bonds, so a formally empty shell has one too.", "Energies are from the Fermi level, and states are counted down to −12 eV, or −17 for Ga 4s, Ga 4p and Al 3p. A shell may have gaps between its marks, so its centre is a mean and needn't be a level. Weight in a distant band can pull a mark far out, and the centre too.", "Densities of states are of both spins, and are converged to about 5%, except beside narrow peaks and in dips. Those at the Fermi level are averaged over about 0.1 eV, so beside a steep edge they take in its tail.", "The rest of the states lies in shells that aren't named, such as most elements' outer s, or in no orbital, as between the atoms. Most metals' empty p shells aren't projected on, so their neighbours' counts and shares take in part of that weight.", "The empty d shell of Ca is projected on for the shares, and not for the counts.", "The d shell of Ca is wide enough to take in part of the neighbours' states, so its weight at the Fermi level can be too high."], "structure": {"cell": {"a": 4.128, "b": 4.197, "c": 11.055}, "sites": [["Ca", "2a", 0, 0, 0], ["Pd", "2a", 0, 0, 0.3779], ["Ga", "2a", 0, 0, 0.604], ["Ga", "2b", 0, 0.5, 0.2503], ["Al", "2b", 0, 0.5, 0.7511]], "relaxed_in": "r²SCAN", "starting_structure": "a calculated one from the Alexandria database"}, "values": {"filled_shells": {"Pd 4d": {"electrons_per_atom": 9.4, "centre_eV": -3.63, "lower_mark_eV": -4.8, "upper_mark_eV": -2.2}, "Ga 4s": {"electrons_per_atom": 1.2, "centre_eV": -6.43, "lower_mark_eV": -9.4, "upper_mark_eV": -1.9}, "Ga 4p": {"electrons_per_atom": 2.4, "centre_eV": -2.95, "lower_mark_eV": -7.1, "upper_mark_eV": -0.5}, "Al 3p": {"electrons_per_atom": 2.1, "centre_eV": -3.41, "lower_mark_eV": -8.1, "upper_mark_eV": -0.5}}, "states_at_the_fermi_level_per_eV_per_atom": 0.37, "mean_states_per_eV_per_atom_in_ranges_from_the_fermi_level": {"−1.5 to 0 eV": 0.43, "−0.3 to 0 eV": 0.39, "0 to 0.3 eV": 0.34, "0 to 1.5 eV": 0.3}, "shares_at_the_fermi_level_percent": {"Ga 4p": 41, "Ca 3d": 17, "Al 3p": 17, "Pd 4d": 11, "Ga 4s": 5, "the rest": 10}, "states_at_the_fermi_level_per_eV_per_atom_of_its_element": {"Ca 3d": 0.32, "Pd 4d": 0.19, "Ga 4s": 0.042, "Ga 4p": 0.38, "Al 3p": 0.31}}, "ground_state": {"method": "r²SCAN", "program": "our DFT code", "energy_above_hull_meV_per_atom": 91, "magnetic_order": "none"}, "notes_on_the_results": {"notes": ["Within 1.5 eV of the Fermi level the density of states, per eV and atom and averaged over about 0.1 eV, is highest (0.50) at −0.65 eV. Within 1.5 eV of the Fermi level it is lowest (0.21) at +1.40 eV."]}, "run_times": {"this_property": ["Our DFT code, r²SCAN single point with density of states, 2 runs (5 atoms, 9×9×9 k-mesh, 17×17×17 k-mesh for the density of states): 26 to 29 s each on 16 vCPUs (AMD EPYC).", "Of these, the runs added for the analysis of the shells (methods run: r²SCAN) used 7.7 vCPU-minutes.", "Of these, the runs added for the analysis of the Fermi level (methods run: r²SCAN) used 6.9 vCPU-minutes.", "A calculation may also rest on runs that weren't added for it."]}}